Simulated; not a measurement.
{"subject": "Segregation of Ru to the coincidence interface of Rh(111) with TiN(001)", "series": ["Guests at the coincidence interface of Rh(111) with TiN(001), in which the guest changes", "Ru at the interfaces of Rh (fcc), in which the other material or the faces that meet changes"], "method": "Plane-wave PAW r²SCAN, at a cutoff of 510 eV, with no spin–orbit coupling, zero-point energy or entropy. The periodic cell has 184 sites and one guest for every 1.00 nm² of the interface, 9.7 Å from its images. Its size is fixed, and its second interface, whose atoms are held, is 13.3 Å away across the Rh. The learned potential PET-MAD proposed forms at the interface from 47 starts. r²SCAN relaxed 16 of those forms, mostly the likeliest to be lowest. The perfect crystal, in a cell of 108 sites, was searched likewise. The starts had the guest both on sites and in holes, and an atom that it replaces goes to the perfect crystal. A guest beside a vacancy wasn't tried, and a large one may lie lower there. Nor was it tried on the sites of the TiN or inside that, where it may lie lower. Relaxations ran to 0.015 eV/Å, looser than the program's default, on 4 k-points with a Gaussian smearing of 0.25 eV. Each energy is a single point on 25 k-points, at a smearing of 0.15 eV, with a search for lower electronic states, extrapolated to no smearing. In those the program solves a few k-points and interpolates to the rest, which isn't its default, and the search's trials take a coarser mesh. The other cells' meshes are about as dense. The other methods are such single points on r²SCAN's lowest structures, scaled to their own volume of Rh: PBEsol (480 eV, lengths × 0.9943) and RPBE (480 eV, lengths × 1.0142). Neighbours are an element's atoms up to 1.25 times as far as its nearest. A segregation energy is a form's energy less that of the guest's lowest form in the perfect crystal, so a negative one means that the interface binds it. Whether the guest would dissolve or precipitate isn't tested.", "known_errors": "In our tests on 6 cases at interfaces, twice the area moved the lowest segregation energy by 0.04 eV on average (8% of the mean size, and at most 0.11 eV), and the change in the work of separation by 0.07 eV on average (8% of the mean size, and at most 0.18 eV). Harder searches on other potentials found a form over 0.05 eV lower, in the bulk or at the interface, in none of 20 random cases, and on the faces in 4 of 20. None of those tests had a compound wire or SiO2. ", "lab_check": "Too few measurements could be compared to pass or fail our segregation energies at interfaces. Against the only one, a loosely measured enthalpy at Al's interface with Al₂O₃, r²SCAN bound the guest too weakly, by 57% of the measured size.", "clean_interface": {"method": "r²SCAN", "surface_cells_of_wire_and_partner": [16, 11], "angle_between_their_shortest_lattice_vectors_deg": 4.3, "wire_strain_percent": 0, "partner_principal_strains_percent": [2.4, -0.8], "wire_thickness_A": 13.3, "partner_thickness_A": 8.7, "wire_atoms_in_a_full_layer": 16, "wire_atoms_added_at_the_interface": 0, "wires_outer_layers": [{"atoms": 16, "spacing_from_the_partners_first_layer_A": 2.33}], "pairs_across_the_interface": {"Rh-N": {"shortest_A": 2.12, "within_2.56_A": {"pairs_per_nm2": 5.0, "mean_A": 2.19}}, "Rh-Ti": {"shortest_A": 2.45, "within_3.62_A": {"pairs_per_nm2": 45.0, "mean_A": 2.95}}}, "work_of_separation_J_m2": 2.17, "work_of_parting_one_layer_within_the_wire_J_m2": 3.82, "found_by": "learned potentials' searches over translations and the number of the wire's atoms, with the lowest forms relaxed in r²SCAN. The orientation and termination were chosen, and the interface was kept sharp."}, "in_the_perfect_crystal": [{"form": "in place of Rh", "r²SCAN": {"site_without_the_guest": {"neighbours": "12 Rh at a mean 2.69 Å", "Voronoi_volume_A3": 13.7}, "guest_to_neighbours_A": {"Rh": [2.67, 2.67, 2.67, 2.67, 2.67, 2.67, 2.67, 2.67, 2.67, 2.67, 2.67, 2.67]}, "guest_Voronoi_volume_A3": 13.5, "largest_move_of_the_host_A": 0.01, "guest_Bader_charge_e": 0.25}}], "at_the_interface": [{"form": "in place of Rh, 3.3 Å from the plane", "such_places_per_nm2": 1.0, "r²SCAN": {"site_without_the_guest": {"neighbours": "12 Rh at a mean 2.71 Å", "Voronoi_volume_A3": 14.1}, "guest_to_neighbours_A": {"Rh": [2.63, 2.63, 2.67, 2.67, 2.67, 2.67, 2.67, 2.68, 2.7, 2.75, 2.76, 2.86]}, "guest_Voronoi_volume_A3": 13.8, "largest_move_of_the_host_A": 0.03, "guest_Bader_charge_e": 0.24, "segregation_energy_eV": 0.01}}, {"form": "in place of Rh, 3.4 Å from the plane", "such_places_per_nm2": 1.0, "r²SCAN": {"site_without_the_guest": {"neighbours": "12 Rh at a mean 2.70 Å", "Voronoi_volume_A3": 13.8}, "guest_to_neighbours_A": {"Rh": [2.64, 2.65, 2.66, 2.67, 2.67, 2.67, 2.67, 2.68, 2.69, 2.69, 2.69, 2.8]}, "guest_Voronoi_volume_A3": 13.6, "largest_move_of_the_host_A": 0.03, "guest_Bader_charge_e": 0.26, "segregation_energy_eV": 0.01}}, {"form": "in place of Rh, 3.3 Å from the plane", "such_places_per_nm2": 1.0, "r²SCAN": {"site_without_the_guest": {"neighbours": "12 Rh at a mean 2.71 Å", "Voronoi_volume_A3": 14.1}, "guest_to_neighbours_A": {"Rh": [2.63, 2.65, 2.66, 2.66, 2.68, 2.69, 2.69, 2.71, 2.71, 2.72, 2.76, 2.8]}, "guest_Voronoi_volume_A3": 13.8, "largest_move_of_the_host_A": 0.05, "guest_Bader_charge_e": 0.24, "segregation_energy_eV": 0.03}}, {"form": "in place of Rh, 3.4 Å from the plane (the tightest site)", "such_places_per_nm2": 1.0, "r²SCAN": {"site_without_the_guest": {"neighbours": "12 Rh at a mean 2.68 Å", "Voronoi_volume_A3": 13.6}, "guest_to_neighbours_A": {"Rh": [2.63, 2.65, 2.66, 2.66, 2.66, 2.67, 2.67, 2.67, 2.67, 2.68, 2.71, 2.72]}, "guest_Voronoi_volume_A3": 13.4, "largest_move_of_the_host_A": 0.04, "guest_Bader_charge_e": 0.26, "segregation_energy_eV": 0.03}}, {"form": "in place of Rh, 3.3 Å from the plane", "such_places_per_nm2": 1.0, "r²SCAN": {"site_without_the_guest": {"neighbours": "12 Rh at a mean 2.72 Å", "Voronoi_volume_A3": 14.2}, "guest_to_neighbours_A": {"Rh": [2.62, 2.63, 2.64, 2.67, 2.69, 2.69, 2.71, 2.72, 2.73, 2.75, 2.79, 2.8]}, "guest_Voronoi_volume_A3": 14.0, "largest_move_of_the_host_A": 0.03, "guest_Bader_charge_e": 0.23, "segregation_energy_eV": 0.03}}, {"form": "in place of Rh, 3.4 Å from the plane", "such_places_per_nm2": 1.0, "r²SCAN": {"site_without_the_guest": {"neighbours": "12 Rh at a mean 2.70 Å", "Voronoi_volume_A3": 13.9}, "guest_to_neighbours_A": {"Rh": [2.63, 2.64, 2.64, 2.65, 2.65, 2.66, 2.67, 2.68, 2.68, 2.69, 2.71, 2.91]}, "guest_Voronoi_volume_A3": 13.6, "largest_move_of_the_host_A": 0.03, "guest_Bader_charge_e": 0.25, "segregation_energy_eV": 0.03}}, {"form": "in place of Rh, 3.2 Å from the plane (the roomiest site)", "such_places_per_nm2": 1.0, "r²SCAN": {"site_without_the_guest": {"neighbours": "12 Rh at a mean 2.73 Å", "Voronoi_volume_A3": 14.4}, "guest_to_neighbours_A": {"Rh": [2.65, 2.65, 2.66, 2.67, 2.68, 2.7, 2.72, 2.73, 2.75, 2.75, 2.75, 2.79]}, "guest_Voronoi_volume_A3": 14.0, "largest_move_of_the_host_A": 0.06, "guest_Bader_charge_e": 0.23, "segregation_energy_eV": 0.04}}], "lowest_form": {"segregation_energy_eV": {"r²SCAN": 0.01, "PBEsol": -0.01, "RPBE": 0.01}, "agreement": "In r²SCAN, PBEsol and RPBE the value is within 0.05 eV of zero."}, "cohesion": {"method": "The cell is parted between its two materials by 13 Å of vacuum, with a dipole correction, and relaxed. The change in the work of separation is the guest's energy on the faces less that in its lowest form at the interface (Rice and Wang's measure), so a positive one strengthens it and a negative one embrittles it. This is ideal brittle parting, with no plasticity, and it matters only as far as the guest gathers there. r²SCAN relaxed 5 of the potential's forms on the faces. The two materials stay joined at the cell's second interface.", "lab_check": "This sort missed its lab check, of the sign of a guest's effect on adhesion. With the guest in the lowest form that counted on either face, r²SCAN (in some cases r²SCAN+rVV10) had the right sign in 12 of 13 cases where it lowers a measured adhesion, and in 6 of 11 where it raises one (3 of 11 before we found values on oxides' faces unsound, and stopped counting them). With the guest kept on the wire's face those were 9 of 13 and 9 of 11. Most of the measurements are loose, and a bare face can be far more reactive than a real one.", "doubts": ["Some of these results are doubtful; see the notes after them."], "with_the_guest_on_the_face_of_the_wire": {"form": "in place of Rh, 2.1 Å beneath the outermost plane of the face of Rh", "r²SCAN": {"site_without_the_guest": {"neighbours": "12 Rh at a mean 2.68 Å", "Voronoi_volume_A3": 13.5}, "guest_to_neighbours_A": {"Rh": [2.62, 2.62, 2.62, 2.66, 2.66, 2.67, 2.67, 2.67, 2.67, 2.68, 2.69, 2.69]}, "guest_Voronoi_volume_A3": 13.3, "largest_move_of_the_host_A": 0.04, "guest_Bader_charge_e": 0.3, "change_in_work_function_eV": -0.01, "segregation_energy_eV": -0.09}, "change_in_work_of_separation_eV_per_guest": {"r²SCAN": -0.1, "PBEsol": -0.08, "RPBE": -0.09}, "at_this_coverage": {"r²SCAN": {"J_m2": -0.02, "percent_of_the_clean_work": -0.7}}, "agreement": "The methods agree on the sign. In r²SCAN, PBEsol and RPBE it lowers the work of separation of the interface. They span 0.02 eV, or 20% of the largest."}, "with_the_guest_on_the_face_of_the_other_material": {"form": "added, 1.6 Å beyond the outermost plane of the face of TiN", "r²SCAN": {"guest_to_neighbours_A": {"N": [1.93], "Ti": [2.26, 2.72]}, "largest_move_of_the_host_A": 0.22, "guest_Bader_charge_e": -0.43, "change_in_work_function_eV": 0.14, "segregation_energy_eV": 3.0}, "change_in_work_of_separation_eV_per_guest": {"r²SCAN": 2.99, "PBEsol": 3.39, "RPBE": 2.83}, "at_this_coverage": {"r²SCAN": {"J_m2": 0.48, "percent_of_the_clean_work": 22.1}}, "agreement": "The methods agree on the sign. In r²SCAN, PBEsol and RPBE it raises the work of this parting, which isn't the easiest. They span 0.56 eV, or 17% of the largest."}, "notes_on_the_results": {"doubts": ["In r²SCAN, on the faces, the cell without the guest is magnetic, which may be an artefact."]}}, "structure": {"about": "The lowest form at the interface, relaxed in r²SCAN, in Å, from the guest outwards. The interface is normal to z.", "cell": [[-2.687, 9.309, 0.0], [-10.749, 0.0, 0.0], [0.408, 1.382, 21.998]], "atoms": "Ru 0.00 0.00 0.00; Rh 1.39 -0.79 2.09; Rh -1.31 -2.28 0.03; Rh -2.67 0.03 0.02; Rh -1.32 2.32 0.09; Rh 2.66 0.03 -0.18; Rh 1.33 -2.31 -0.08; Rh -1.33 0.79 -2.18; Rh 1.31 2.33 -0.14; Rh 0.00 -1.53 -2.22; Rh 1.30 0.79 -2.29; Rh 0.09 1.52 2.30; Rh -1.39 -0.74 2.38; Rh 2.70 1.56 2.01; Rh -2.67 -1.52 -2.23; Rh 2.66 -1.54 -2.33; Rh -0.02 3.12 -2.29; Rh -0.02 -3.11 2.41; Rh -2.79 1.60 2.35; Ti 0.44 -0.88 4.44; Rh 4.01 -0.78 2.00; Rh 1.38 3.90 2.02; Rh 2.74 -3.09 2.04; Rh 0.03 -4.62 0.04; Rh -1.32 -3.85 -2.22; Rh 4.02 -2.30 -0.19; Rh -4.03 -2.32 -0.15; Rh -2.76 -3.12 2.07; Rh 4.03 2.32 -0.17; Rh -2.67 3.12 -2.20; Rh -4.00 0.80 -2.24; Rh -4.03 2.34 -0.06; Rh -4.11 -0.80 2.08; Rh 1.33 -3.87 -2.26; Rh -1.31 -0.75 -4.44; Rh 2.67 3.11 -2.32; Rh 4.03 0.78 -2.32; N 0.79 1.23 4.48; Rh -1.29 3.87 2.39; Rh 0.00 1.56 -4.50; Rh 1.34 -0.77 -4.53; N -1.64 -0.48 4.51; Ti -1.29 1.67 4.48; Ti 2.93 0.73 4.33; Rh -2.69 -4.64 -0.12; Rh 2.67 -4.66 -0.11; Rh -5.37 0.00 -0.16; Rh -2.66 1.58 -4.42; N 2.53 -1.33 4.60; N 0.07 -3.00 4.52; Rh 0.02 -3.09 -4.50; Rh 2.67 1.57 -4.50; Ti -2.03 -2.58 4.41; Ti 1.22 3.30 4.40; Ti -3.76 -0.01 4.40; N -0.92 3.78 4.50; Rh 4.03 3.88 2.05; N -3.34 2.06 4.49; Rh -2.65 -3.08 -4.41; Ti 2.17 -3.43 4.41; Rh -5.42 1.54 2.08; Rh -4.01 -0.75 -4.42; Rh -4.10 3.88 2.10; Rh 4.00 -3.87 -2.32; Rh -4.02 -3.86 -2.30; Rh 5.38 -1.54 -2.32; Rh 4.01 -0.76 -4.49; Rh 1.32 3.89 -4.51; Rh -1.34 3.90 -4.51; Rh 2.68 -3.09 -4.55; N 3.26 2.93 4.60; Rh 5.37 -3.10 2.02; Ti 4.61 -1.77 4.28; N -4.09 -2.15 4.65; Rh -5.36 3.12 -2.28; N 0.43 -0.88 6.58; Rh 0.00 0.00 -6.74; Ti 0.81 1.23 6.60; N 4.96 0.38 4.61; Ti -3.02 4.21 4.43; Ti -1.65 -0.47 6.62; N -1.28 1.66 6.57; Rh -2.66 0.04 -6.57; Rh 5.37 -4.64 -0.18; Rh -3.99 3.91 -4.41; Rh -5.37 1.57 -4.44; Rh 4.02 3.89 -4.45; Rh -1.32 -2.30 -6.64; Ti 2.52 -1.31 6.61; Rh 1.35 2.36 -6.70; N 2.88 0.81 6.58; Rh 2.70 0.04 -6.71; Rh -1.36 2.33 -6.73; Ti 0.06 -3.00 6.62; Rh 1.35 -2.32 -6.79; N 4.23 -3.85 4.62; N -2.01 -2.57 6.60; N 1.17 3.34 6.56; Ti -5.45 2.59 4.39; N -3.72 -0.03 6.59; Rh 5.35 -3.09 -4.47; Ti -0.91 3.78 6.61; Ti -3.36 2.07 6.63; N 2.15 -3.42 6.58; Ti 3.26 2.92 6.60; Rh -4.01 -2.31 -6.53; Rh -4.00 2.36 -6.54; Ti -4.09 -2.13 6.62; Rh 4.02 2.34 -6.64; Rh 4.02 -2.27 -6.73; Rh -0.01 -4.64 -6.73; N 4.59 -1.73 6.62; Ti 4.95 0.39 6.61; N -5.07 4.64 4.63; N -2.99 4.19 6.59; Rh -2.66 -4.63 -6.53; Rh -5.37 0.01 -6.58; Rh 2.70 -4.63 -6.73; Ti 6.31 -4.22 4.32; Ti 4.24 -3.85 6.60; Ti 0.43 -0.85 8.70; N 0.80 1.24 8.73; N -5.42 2.50 6.60; N -1.64 -0.45 8.75; Ti -1.28 1.67 8.69; Rh 1.41 0.85 -8.87; N 3.61 5.04 6.63; Rh -1.31 0.76 -9.05; N 2.51 -1.31 8.75; Ti 2.88 0.78 8.72; Rh 0.02 -1.62 -9.08; N 0.07 -2.99 8.75; Rh -2.69 -1.52 -8.72; Ti -2.01 -2.58 8.75; Ti 1.17 3.33 8.67; Rh 0.05 3.13 -8.86; Ti -3.72 -0.03 8.75; N -0.91 3.78 8.73; Ti -5.07 4.63 6.65; Rh 2.73 -1.41 -9.05; Ti 2.14 -3.40 8.70; Rh -4.00 0.80 -8.68; N -3.36 2.09 8.76; Rh 5.36 -4.63 -6.66; N 3.25 2.91 8.75; Rh -1.42 -3.86 -8.92; Rh -2.73 3.09 -9.03; N -4.08 -2.16 8.79; Rh 4.14 0.85 -8.99; Rh 1.38 -3.95 -9.03; Rh 2.73 3.18 -9.05; Ti 4.60 -1.75 8.76; N 4.96 0.38 8.77; Ti -2.99 4.19 8.72; Rh -3.99 -3.84 -8.68; N 4.22 -3.85 8.75; Rh 5.46 -1.51 -8.80; Ti -5.43 2.50 8.75; Rh 4.06 -3.76 -9.07; Rh -5.34 3.14 -8.66; Ti 3.61 5.04 8.76; N 0.44 -0.83 10.81; Ti 0.79 1.30 10.86; N -1.27 1.69 10.82; Ti -1.61 -0.48 10.91; N -5.06 4.62 8.80; Ti 2.50 -1.31 10.84; N 2.88 0.76 10.82; N 1.16 3.34 10.70; Ti 0.10 -3.02 10.86; N -1.99 -2.56 10.84; N -3.72 -0.04 10.79; N 2.14 -3.38 10.80; Ti -0.87 3.80 10.86; Ti -3.31 2.06 10.94; Ti 3.19 2.89 10.86; Ti -4.11 -2.10 10.95; N 4.58 -1.79 10.84; Ti 4.93 0.42 10.89; N -2.96 4.21 10.86; Ti 4.21 -3.92 10.85; N -5.46 2.48 10.87; N 3.59 5.00 10.86; Ti -5.09 4.63 10.93"}, "run_times": ["relaxations with the learned potential PET-MAD, which propose the guest's sites, 3 runs (108 to 184 atoms): 190 to 217 s each on 16 vCPUs (AMD EPYC, Intel Xeon).", "r²SCAN relaxation, 4 runs (108 to 109 atoms): 127 to 594 s each on 8 vCPUs (AMD EPYC).", "r²SCAN single point, with a search for lower electronic states, in the DFT code, 2 runs (108 to 184 atoms): 35 to 170 s each on one H200.", "r²SCAN single point, with a search for lower electronic states, in the DFT code, 9 runs (108 to 184 atoms): 445 to 6,144 s each on 16 vCPUs (AMD EPYC, Intel Xeon).", "PBEsol stresses of the perfect crystal, for its lattice, in the DFT code (1 atoms): 6 s on 16 vCPUs (AMD EPYC).", "PBEsol single point, with a search for lower electronic states, in the DFT code, 2 runs (108 to 184 atoms): 248 to 1,786 s each on 16 vCPUs (AMD EPYC, Intel Xeon).", "PBEsol single point, with a search for lower electronic states, in the DFT code, 3 runs (108 to 185 atoms): 25 to 55 s each on one H100.", "RPBE stresses of the perfect crystal, for its lattice, in the DFT code (1 atoms): 5 s on 16 vCPUs (AMD EPYC).", "RPBE single point, with a search for lower electronic states, in the DFT code, 2 runs (108 to 184 atoms): 256 to 817 s each on 16 vCPUs (AMD EPYC, Intel Xeon).", "RPBE single point, with a search for lower electronic states, in the DFT code, 3 runs (108 to 184 atoms): 24 to 46 s each on one H200.", "r²SCAN relaxation, 18 runs (184 atoms): 211 to 1,172 s each on 16 vCPUs (AMD EPYC, AMD EPYC 9755, Intel Xeon).", "PBEsol single point, with a search for lower electronic states, in the DFT code, 2 runs (184 atoms): 29 to 42 s each on one H200.", "r²SCAN relaxation (184 atoms): 18 s on one H200.", "r²SCAN relaxation, 6 runs (184 to 185 atoms): 16 to 45 s each on one H100.", "r²SCAN single point, with a search for lower electronic states, in the DFT code, 2 runs (184 to 185 atoms): 157 to 159 s each on one H100.", "RPBE single point, with a search for lower electronic states, in the DFT code, 2 runs (184 to 185 atoms): 58 to 72 s each on one H100."]}